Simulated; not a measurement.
{"material": "amorphous SiO₂/largely crystalline HfO₂ with an oxide layer of Pr", "family": "dipole layers between amorphous silica and largely crystalline hafnia", "design": {"dopant": "Pr", "codopant": null, "share": 50}, "added_cations_1e14_per_cm2": {"Pr": 7.26}, "method": "Learned potentials made this structure. NEP89 quenched the two films, and PET-MAD relaxed them, and then, with every mass set to 25 u, melted the middle of the stack at 5000 K, held it at 3200 K for 4.5 ps, cooled it to 1400 K in 9 ps and then to 100 K, and relaxed it. r²SCAN in our DFT code at 500 eV (PAW, Γ point, dipole correction) then relaxed it for up to 12 steps, towards 0.12 eV/Å. Atoms tagged 0 stayed where the potentials put them, and those tagged 2 moved as one body. The undoped stacks' and crystalline oxides' values were calculated beforehand in our DFT code, with the same PAW files. A threshold shift is the vacuum step of a blank, which is the same stack with a layer of HfO₂, less this stack's. The learned potential is poor for open 4f shells, so it melted La in place of Pr, and only the DFT relaxation tells the two apart. There Pr is trivalent, with its 4f electrons held in the core, so their levels are left out of the gap.", "check_against_measurements": "This method missed its check: for six elements, differences between mean shifts were 0.32 V off, where 0.25 was allowed and predicting no change gives 0.44. That supports a large change's direction, and not its size. The other quantities are unchecked. No measured shift was compared for Pr.", "limits": "There is no silicon channel, gate metal or fixed charge, and the layer was put at the interface by hand. The potentials have no explicit long-range electrostatics. PET-MAD's energies favour large dipoles more than r²SCAN's do, so it probably exaggerates differences between layers. The slab's free faces can set its gap. The melt's height is fixed by an assumed volume for each oxide, which the added thickness mostly repeats.", "note": "This is one small glass. Its step scatters from glass to glass by 0.6 to 1.2 V, depending on the layer, so only the mean of many is a prediction. A state's shares are as our DFT code divides it among the atoms, and another division would give other shares.", "caution": "Some of these results are doubtful; see the notes after them.", "zero_of_the_shifts": "The blank only adds HfO₂ to HfO₂, which should shift nothing, yet its vacuum step lies 0.26 ± 0.05 V from that of the stack with no layer, for an unknown cause. So the zero of these shifts is unsure by about that much, and those from the blank were mostly more negative than the measured ones.", "threshold_shift_of_all_cells_V": {"mean": -0.682, "standard_error": 0.071, "cells": 128, "mean_from_the_stack_with_no_layer": -0.417}, "r2SCAN": {"vacuum_step_hafnia_less_silica_eV": -1.787, "slab_gap_eV": 3.762, "highest_filled_state_shares": {"O": 0.94, "Si": 0.03, "Hf": 0.0, "Pr": 0.02}, "lowest_empty_state_shares": {"O": 0.39, "Si": 0.0, "Hf": 0.61, "Pr": 0.0}, "threshold_shift_V": 0.821, "largest_force_left_eV_per_angstrom": 0.105, "dopants": {"Pr": {"effective_coordination_number": 5.78, "oxygen_bond_angstrom": 2.436, "share_of_its_oxygens_on_Si": 0.63, "share_of_its_oxygens_on_Hf": 0.43}}, "Si_O_Si_bridges": 40, "oxygens_on_one_Si": 16, "O_O_bonds": 0}, "HSE06_on_that_structure": {"vacuum_step_hafnia_less_silica_eV": -1.968, "slab_gap_eV": 4.791}, "structure_from_the_learned_potentials": {"cell_angstrom": [10.5, 10.5, 29.0], "elements": "O Si Si Si O O O Si O O O O O O O Si O O Si Si O O Si O O Si O O Si O Si O Si O Si O O O Si O O O O O Si Si O O O Si O O O O Si O O Si O O O O O Si O Si O Si Si Si O O O O Hf O O O Hf Hf O Hf O Hf Hf O O Hf O O O O Hf O O O O Hf Hf O O O Hf O O Hf O O O O Hf O Hf Hf O O Hf Hf Hf O O O O O O O O O Hf O O Hf Hf Hf Hf O O O O Hf O O O O O O Pr Pr O Pr O Pr O O Pr O Pr O O O Pr O Pr O", "tags": "00010101100101010011101101110001011110000001000010010101011110101100010112121211111222221212111212222222112122211212121121221211112122121122211111111111111111111111", "positions_angstrom": [[7.743, 0.365, 5.399], [9.655, 6.299, 8.018], [7.18, 1.645, 6.274], [9.515, 6.676, 11.028], [1.966, 5.513, 5.601], [2.727, 4.095, 9.493], [10.245, 7.582, 7.233], [2.638, 9.355, 10.107], [2.056, 0.296, 10.623], [6.762, 8.245, 5.205], [7.498, 1.3, 7.852], [9.859, 0.257, 10.198], [8.402, 5.485, 7.367], [9.781, 8.032, 11.883], [0.429, 5.288, 7.939], [8.406, 0.517, 10.936], [3.124, 0.401, 6.626], [3.268, 7.054, 7.363], [6.65, 6.706, 15.284], [3.639, 4.951, 10.56], [0.071, 5.52, 11.234], [9.973, 4.476, 5.648], [6.833, 6.669, 12.383], [8.087, 6.029, 11.573], [5.882, 6.712, 7.192], [2.388, 7.313, 12.226], [7.302, 10.258, 9.97], [8.178, 2.051, 11.243], [1.796, 0.036, 7.495], [5.55, 1.588, 6.075], [4.544, 6.226, 7.95], [1.901, 8.172, 10.922], [3.195, 3.532, 8.042], [9.255, 6.912, 9.446], [4.976, 8.949, 11.884], [0.764, 2.419, 10.927], [4.544, 2.606, 14.118], [1.057, 1.199, 8.39], [6.973, 10.341, 8.401], [4.412, 6.795, 5.065], [4.245, 4.676, 7.568], [9.366, 8.758, 5.213], [4.045, 2.17, 8.151], [2.978, 2.638, 19.196], [7.913, 9.271, 5.794], [8.308, 4.665, 5.97], [7.144, 5.593, 5.166], [2.264, 9.379, 8.541], [4.16, 3.773, 11.541], [2.872, 6.86, 5.786], [5.365, 10.351, 8.043], [4.491, 6.077, 9.614], [7.734, 9.245, 7.442], [4.222, 9.351, 10.486], [6.051, 6.814, 5.58], [5.232, 10.156, 12.898], [7.751, 3.126, 5.944], [0.579, 3.906, 14.63], [8.429, 10.182, 12.386], [6.311, 8.053, 11.68], [9.439, 8.947, 14.472], [1.903, 3.441, 7.03], [1.655, 7.337, 13.648], [0.908, 4.65, 6.507], [2.835, 5.859, 11.674], [9.774, 9.306, 12.888], [0.64, 10.018, 6.524], [0.274, 8.526, 6.033], [4.538, 0.976, 7.193], [0.724, 1.116, 10.005], [1.712, 7.989, 5.395], [0.509, 10.3, 13.052], [5.09, 0.096, 15.793], [2.136, 5.778, 22.114], [9.901, 2.188, 19.731], [10.11, 2.283, 21.907], [5.676, 5.637, 12.576], [2.137, 9.278, 22.116], [4.832, 2.176, 19.752], [4.797, 5.964, 19.734], [9.412, 8.37, 17.883], [10.018, 5.863, 19.797], [3.811, 7.884, 19.298], [3.603, 9.277, 23.514], [6.267, 0.534, 22.412], [7.383, 2.285, 22.114], [4.855, 5.783, 21.93], [6.267, 7.532, 22.412], [8.807, 7.586, 20.161], [4.898, 0.531, 23.886], [0.683, 5.865, 18.128], [7.713, 4.034, 23.931], [10.079, 9.153, 19.675], [5.644, 4.06, 20.065], [8.274, 2.601, 18.657], [7.38, 9.284, 22.117], [2.029, 7.693, 16.451], [3.603, 2.277, 23.514], [8.86, 2.282, 23.495], [10.152, 7.533, 23.861], [7.712, 0.535, 23.93], [10.108, 5.782, 21.907], [3.602, 5.777, 23.512], [4.855, 9.283, 21.931], [0.895, 7.431, 20.238], [2.066, 0.739, 18.699], [2.455, 7.527, 23.93], [8.422, 5.478, 18.7], [2.455, 4.027, 23.93], [4.898, 7.529, 23.887], [1.023, 0.528, 22.395], [7.848, 6.878, 16.387], [2.055, 7.393, 18.412], [1.023, 4.027, 22.392], [3.809, 0.252, 19.52], [2.454, 0.527, 23.935], [3.875, 1.664, 15.712], [8.86, 5.781, 23.494], [1.943, 3.987, 17.885], [0.378, 4.012, 20.175], [10.153, 4.029, 23.863], [8.906, 0.288, 19.42], [10.15, 0.532, 23.862], [4.898, 4.031, 23.888], [6.14, 7.51, 20.317], [4.856, 2.284, 21.931], [6.184, 0.62, 20.28], [5.919, 6.154, 18.15], [5.18, 9.302, 19.811], [3.384, 3.433, 16.63], [2.138, 2.276, 22.116], [7.653, 7.439, 18.453], [1.022, 7.528, 22.392], [8.859, 9.282, 23.494], [7.406, 0.738, 18.103], [7.382, 5.783, 22.115], [8.154, 0.592, 16.318], [1.864, 3.743, 13.641], [7.713, 7.532, 23.929], [6.267, 4.033, 22.413], [10.108, 9.282, 21.907], [2.37, 0.55, 16.769], [0.745, 0.614, 20.301], [5.746, 2.021, 17.945], [7.443, 7.074, 13.869], [6.062, 5.21, 15.408], [6.885, 4.196, 17.467], [6.929, 9.898, 14.612], [0.941, 4.352, 16.133], [4.12, 4.794, 13.917], [6.575, 9.287, 18.326], [9.594, 3.672, 12.049], [1.327, 9.324, 18.582], [10.249, 2.506, 14.427], [0.278, 0.526, 15.302], [0.646, 2.235, 18.14], [2.918, 1.928, 12.362], [3.834, 8.035, 12.68], [5.533, 7.892, 15.318], [3.092, 5.474, 18.791], [10.324, 6.894, 15.578], [2.636, 0.747, 14.364], [3.409, 8.949, 14.999], [10.027, 5.064, 14.15]]}, "structure_after_r2SCAN": {"cell_angstrom": [10.5, 10.5, 29.0], "elements": "O Si Si Si O O O Si O O O O O O O Si O O Si Si O O Si O O Si O O Si O Si O Si O Si O O O Si O O O O O Si Si O O O Si O O O O Si O O Si O O O O O Si O Si O Si Si Si O O O O Hf O O O Hf Hf O Hf O Hf Hf O O Hf O O O O Hf O O O O Hf Hf O O O Hf O O Hf O O O O Hf O Hf Hf O O Hf Hf Hf O O O O O O O O O Hf O O Hf Hf Hf Hf O O O O Hf O O O O O O Pr Pr O Pr O Pr O O Pr O Pr O O O Pr O Pr O", "tags": "00010101100101010011101101110001011110000001000010010101011110101100010112121211111222221212111212222222112122211212121121221211112122121122211111111111111111111111", "positions_angstrom": [[7.743, 0.365, 5.399], [9.655, 6.299, 8.018], [7.18, 1.645, 6.274], [9.574, 6.631, 10.965], [1.966, 5.513, 5.601], [2.717, 4.088, 9.485], [10.245, 7.582, 7.233], [2.649, 9.336, 10.093], [2.043, 0.264, 10.614], [6.762, 8.245, 5.205], [7.498, 1.3, 7.852], [9.843, 0.23, 10.167], [8.402, 5.485, 7.367], [9.833, 7.974, 11.837], [0.429, 5.288, 7.939], [8.4, 0.486, 10.928], [3.124, 0.401, 6.626], [3.268, 7.054, 7.363], [6.74, 6.669, 15.126], [3.672, 4.924, 10.53], [0.145, 5.489, 11.084], [9.973, 4.476, 5.648], [6.874, 6.627, 12.218], [8.164, 5.935, 11.509], [5.882, 6.712, 7.192], [2.432, 7.25, 12.165], [7.284, 10.251, 9.97], [8.154, 2.006, 11.258], [1.796, 0.036, 7.495], [5.55, 1.588, 6.075], [4.544, 6.226, 7.95], [1.947, 8.112, 10.87], [3.195, 3.532, 8.042], [9.238, 6.946, 9.418], [5.051, 8.852, 11.769], [0.758, 2.386, 10.911], [4.659, 2.521, 13.915], [1.057, 1.199, 8.39], [6.973, 10.341, 8.401], [4.412, 6.795, 5.065], [4.245, 4.676, 7.568], [9.366, 8.758, 5.213], [4.045, 2.17, 8.151], [3.104, 2.694, 18.959], [7.913, 9.271, 5.794], [8.308, 4.665, 5.97], [7.144, 5.593, 5.166], [2.264, 9.379, 8.541], [4.236, 3.729, 11.455], [2.872, 6.86, 5.786], [5.365, 10.351, 8.043], [4.49, 6.08, 9.606], [7.734, 9.245, 7.442], [4.234, 9.361, 10.448], [6.051, 6.814, 5.58], [5.364, 9.979, 12.854], [7.751, 3.126, 5.944], [0.643, 3.903, 14.465], [8.448, 10.102, 12.351], [6.351, 7.954, 11.415], [9.529, 8.911, 14.406], [1.903, 3.441, 7.03], [1.7, 7.324, 13.58], [0.908, 4.65, 6.507], [2.859, 5.777, 11.674], [9.825, 9.255, 12.815], [0.64, 10.018, 6.524], [0.274, 8.526, 6.033], [4.538, 0.976, 7.193], [0.71, 1.081, 9.994], [1.712, 7.989, 5.395], [0.546, 10.27, 12.93], [5.183, 0.086, 15.685], [2.235, 5.851, 21.864], [10.021, 2.259, 19.476], [10.208, 2.356, 21.657], [5.717, 5.61, 12.427], [2.236, 9.352, 21.866], [4.958, 2.239, 19.487], [4.904, 6.038, 19.48], [9.512, 8.425, 17.642], [10.134, 5.926, 19.556], [3.934, 7.943, 19.082], [3.702, 9.35, 23.264], [6.366, 0.607, 22.162], [7.481, 2.358, 21.865], [4.954, 5.856, 21.68], [6.366, 7.605, 22.162], [8.918, 7.659, 19.925], [4.997, 0.604, 23.637], [0.778, 5.958, 17.884], [7.812, 4.107, 23.681], [10.182, 9.218, 19.425], [5.77, 4.127, 19.803], [8.409, 2.649, 18.386], [7.479, 9.357, 21.867], [2.156, 7.77, 16.264], [3.702, 2.35, 23.264], [8.958, 2.355, 23.245], [10.251, 7.606, 23.612], [7.81, 0.608, 23.68], [10.207, 5.854, 21.657], [3.7, 5.85, 23.262], [4.953, 9.356, 21.681], [1.004, 7.5, 20.011], [2.177, 0.796, 18.472], [2.554, 7.6, 23.68], [8.51, 5.522, 18.538], [2.554, 4.1, 23.68], [4.997, 7.602, 23.637], [1.122, 0.6, 22.145], [7.985, 6.815, 16.184], [2.176, 7.457, 18.2], [1.122, 4.1, 22.142], [3.961, 0.312, 19.19], [2.553, 0.6, 23.685], [3.977, 1.63, 15.507], [8.958, 5.854, 23.244], [2.079, 4.037, 17.644], [0.507, 4.084, 19.941], [10.252, 4.102, 23.613], [9.032, 0.359, 19.165], [10.249, 0.605, 23.612], [4.997, 4.104, 23.638], [6.263, 7.573, 20.073], [4.954, 2.357, 21.681], [6.298, 0.687, 20.039], [6.012, 6.23, 17.908], [5.306, 9.364, 19.556], [3.486, 3.476, 16.368], [2.236, 2.349, 21.866], [7.761, 7.484, 18.226], [1.121, 7.601, 22.142], [8.957, 9.355, 23.245], [7.533, 0.799, 17.851], [7.48, 5.856, 21.865], [8.298, 0.61, 16.088], [1.963, 3.692, 13.541], [7.812, 7.605, 23.679], [6.366, 4.106, 22.163], [10.207, 9.355, 21.657], [2.39, 0.614, 16.54], [0.854, 0.692, 20.064], [5.874, 2.107, 17.692], [7.444, 7.142, 13.692], [6.191, 5.156, 15.216], [7.0, 4.246, 17.294], [7.053, 9.768, 14.504], [1.005, 4.408, 15.951], [4.22, 4.704, 13.806], [6.71, 9.342, 18.092], [9.59, 3.665, 11.956], [1.438, 9.386, 18.376], [10.293, 2.519, 14.281], [0.337, 0.504, 15.144], [0.764, 2.305, 17.91], [2.917, 1.936, 12.213], [3.908, 7.941, 12.577], [5.63, 7.848, 15.273], [3.202, 5.539, 18.543], [10.496, 6.873, 15.423], [2.772, 0.656, 14.158], [3.56, 8.952, 14.792], [10.108, 5.057, 13.954]]}, "notes_on_the_results": {"known_limit": "Where our DFT code holds a lanthanide's 4f shell in the core, it uses pslibrary's PAW files with an added f projector. That projector was set by agreement with VASP, so a repeat in VASP isn't wholly independent. "}, "run_times": ["melt and quench of 2 cells with the learned potential PET-MAD, 64 runs (164 atoms): 1,977 to 4,476 s each on 4 vCPUs (AMD EPYC, Intel Xeon).", "r²SCAN relaxation in our DFT code, 128 runs (164 atoms): 141 to 1,120 s each on 16 vCPUs (AMD EPYC, Intel Xeon).", "HSE06 single point in our DFT code, 4 runs (164 atoms): 504 to 854 s each on 16 vCPUs (AMD EPYC, Intel Xeon)."]}